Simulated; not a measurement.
{"formula": "BaRh3As2", "space_group": "C2/m", "property": "orbital make-up of the electronic states", "method": {"name": "r²SCAN, with Löwdin's projections of the states", "program": "our DFT code", "known_error": "In our tests on 61 crystals, our DFT code and VASP agreed within 0.05 eV on a centre and 1 point on a share nine times in ten, but another choice of orbitals often changes a share by 10 to 60% of itself, and typically moves a centre by 0.1 eV, or by 0.3 for an early metal's d and 0.7 for a metal's p."}, "notes": ["Our DFT code projects the states on free atoms' orbitals, made orthogonal by Löwdin's method, and our own script averages over energy, so counts and shares are approximate.", "A shell's centre is the mean energy of the middle 80% of its filled states, over all its element's atoms, and its marks are the means around their 10% and 90% points. Its count includes its share of the bonds, so a formally empty shell has one too.", "Energies are from the Fermi level, and states are counted down to −12 eV, or −17 for Ba 5p, As 4s and As 4p. A shell may have gaps between its marks, so its centre is a mean and needn't be a level. Weight in a distant band can pull a mark far out, and the centre too.", "Densities of states are of both spins, and are converged to about 5%, except beside narrow peaks and in dips. Those at the Fermi level are averaged over about 0.1 eV, so beside a steep edge they take in its tail.", "The rest of the states lies in shells that aren't named, such as most elements' outer s, or in no orbital, as between the atoms. Most metals' empty p shells aren't projected on, so their neighbours' counts and shares take in part of that weight.", "The empty d shell of Ba is projected on for the shares, and not for the counts.", "The d shell of Ba is wide enough to take in part of the neighbours' states, so its weight at the Fermi level can be too high.", "These states are calculated without spin–orbit coupling, which would split Ba 5p."], "structure": {"cell": {"a": 15.443, "b": 4.087, "c": 8.308, "beta": 114.57}, "sites": [["Ba", "4i", 0.1444, 0, 0.0646], ["Rh", "4i", 0.0457, 0, 0.3894], ["Rh", "4i", 0.3129, 0, 0.5596], ["Rh", "4i", 0.4049, 0, 0.3397], ["As", "4i", 0.1856, 0, 0.6625], ["As", "4i", 0.4764, 0, 0.7761]], "relaxed_in": "r²SCAN", "starting_structure": "a calculated one from the Alexandria database"}, "values": {"filled_shells": {"Ba 5p": {"electrons_per_atom": 6.0, "centre_eV": -13.87, "lower_mark_eV": -14.3, "upper_mark_eV": -12.8}, "Rh 4d": {"electrons_per_atom": 8.4, "centre_eV": -2.71, "lower_mark_eV": -5.2, "upper_mark_eV": -0.9}, "As 4s": {"electrons_per_atom": 1.6, "centre_eV": -11.86, "lower_mark_eV": -13.0, "upper_mark_eV": -7.4}, "As 4p": {"electrons_per_atom": 3.7, "centre_eV": -4.2, "lower_mark_eV": -5.9, "upper_mark_eV": -1.2}}, "states_at_the_fermi_level_per_eV_per_atom": 0.58, "mean_states_per_eV_per_atom_in_ranges_from_the_fermi_level": {"−1.5 to 0 eV": 0.83, "−0.3 to 0 eV": 0.52, "0 to 0.3 eV": 0.65, "0 to 1.5 eV": 0.58}, "shares_at_the_fermi_level_percent": {"Rh 4d": 55, "As 4p": 22, "Ba 5d": 13, "As 4s": 1, "the rest": 9}, "states_at_the_fermi_level_per_eV_per_atom_of_its_element": {"Ba 5d": 0.45, "Rh 4d": 0.63, "As 4s": 0.022, "As 4p": 0.38}}, "ground_state": {"method": "r²SCAN", "program": "our DFT code", "energy_above_hull_meV_per_atom": 35, "magnetic_order": "none"}, "notes_on_the_results": {"notes": ["Within 1.5 eV of the Fermi level the density of states, per eV and atom and averaged over about 0.1 eV, is highest (1.50) at the lower end of that range. Within 1.5 eV of the Fermi level it is lowest (0.46) at +0.40 eV."]}, "run_times": {"this_property": ["Our DFT code, r²SCAN single point with density of states, 2 runs (12 atoms, 405 k-points, 2,601-point k-mesh for the density of states): 94 s to 2.0 min each on 16 vCPUs (AMD EPYC).", "Of these, the runs added for the analysis of the shells (methods run: r²SCAN) used 25 vCPU-minutes.", "Of these, the runs added for the analysis of the Fermi level (methods run: r²SCAN) used 33 vCPU-minutes.", "A calculation may also rest on runs that weren't added for it."]}}